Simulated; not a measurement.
{"formula": "AgCu3Cr8Se16", "space_group": "R3m", "property": "electric field gradients and quadrupole couplings", "method": {"name": "r²SCAN", "program": "dft", "known_error": "In our tests on 74 crystals, none a known magnet or with a U, 83 quadrupole couplings lay typically 10% from the measured ones, but small ones can be far off, and in four salts with nearly degenerate d orbitals Fe's Mössbauer splittings were mostly 1.6 to 3 times too large."}, "notes": ["The gradients are those of the magnetic state, whose order, uneven filling of the orbitals or slight distortion can give a site a gradient or an asymmetry that the structure's symmetry forbids. An NQR line leaves out the hyperfine field of that order, which would split it.", "The remaining notes are on the crystal's structure and ground state.", "Without a U, r²SCAN can turn an insulating sulfide or selenide with moments into a metal, as r²SCAN did GaV₄S₈ in our tests, though most such metals had no gap in HSE06 either.", "r²SCAN can give a metal moments that are too large, or that the real one lacks, and can choose the wrong order."], "caution": "Some of these results are doubtful; see the notes after them.", "structure": {"cell": {"a": 7.386, "c": 36.239}, "sites": [["Ag", "3a", 0, 0, -0.0002], ["Cu", "3a", 0, 0, 0.1253], ["Cu", "3a", 0, 0, 0.5009], ["Cu", "3a", 0, 0, 0.6259], ["Cr", "3a", 0, 0, 0.3125], ["Cr", "3a", 0, 0, 0.8134], ["Cr", "9b", 0.1669, 0.8331, 0.3978], ["Cr", "9b", 0.168, 0.832, 0.8952], ["Se", "3a", 0, 0, 0.1909], ["Se", "3a", 0, 0, 0.4355], ["Se", "3a", 0, 0, 0.6924], ["Se", "3a", 0, 0, 0.9303], ["Se", "9b", 0.1568, 0.8432, 0.2698], ["Se", "9b", 0.1572, 0.8428, 0.7708], ["Se", "9b", 0.1758, 0.8242, 0.5222], ["Se", "9b", 0.1843, 0.8157, 0.0242]], "relaxed_in": "r²SCAN", "starting_structure": "a guess, made by putting other elements into another crystal's structure, and relaxing or resizing it with learned potentials"}, "values": {"sites": null}, "ground_state": {"method": "r²SCAN", "program": "dft", "energy_above_hull_meV_per_atom": 4, "magnetic_order": "ferromagnetic"}, "notes_on_the_results": {"notes": ["The gradients are for atoms at rest. Vzz is the tensor's principal value of largest size, in 10²¹ V/m², and η its asymmetry. C_Q is the size of eQVzz/h, for ⁶³Cu, which has spin 3/2 and Q = −220 mb (Stone, IAEA, INDC(NDS)-0833, 2021). A site's number counts its element's sites in the structure's order. None is given as a value, since a gradient at Cu didn't settle.", "At Cu1, Vzz = +0.105 along c (towards a neighbouring Se) and η = 0, so ⁶³Cu has C_Q = 0.560 MHz and its NQR line at 0.280 MHz. A coarser mesh of k-points changes it by 16%.", "At Cu2, Vzz = +0.26 along c (towards a neighbouring Se) and η = 0, so ⁶³Cu has C_Q = 1.40 MHz and its NQR line at 0.699 MHz. A coarser mesh of k-points changes it by 12%.", "The gradient at Cu3 didn't settle, since its Vzz of about −0.28 changes by 0.09 on a coarser mesh of k-points.", "By Löwdin's projections, Cu1's d orbitals hold 9.70 electrons, and dxy + dx²−y² − (dxz + dyz)/2 − dz² is 0.00, with z along the axis of Vzz; Cu2's d orbitals hold 9.70 electrons, and dxy + dx²−y² − (dxz + dyz)/2 − dz² is +0.01, with z along the axis of Vzz. These counts move charge from anions to cations, so they compare only between sites with like neighbours, and to about 0.03 electron. A positive imbalance makes Vzz more positive, but uneven p orbitals, which aren't counted, often outweigh it.", "Vzz at other sites: Ag −0.95, Cr1 −0.83, Cr2 −0.04, Cr3 +0.77, Cr4 −0.84, Se1 +2.50, Se2 +2.21, Se3 +2.42, Se4 +2.32, Se5 +2.97, Se6 +2.71, Se7 +1.86 (with η = 0.82, so of unsure sign), Se8 +3.71.", "At another element's site that isn't called unsure, a coarser mesh of k-points may change the gradient by up to a quarter, or by 0.04 × 10²¹ V/m² where it is small.", "The remaining notes are on the crystal's structure and ground state.", "The ground state's Fermi level lies about 0.7 eV below a gap of about 0.5 eV, with 4 holes between them for every 28 atoms."]}, "run_times": {"this_property": ["r²SCAN single point with electric field gradients, 2 runs (28 atoms, spin-polarised): 2.6 min (108 k-points) and 3.9 min (196 k-points) on 16 vCPUs (AMD EPYC).", "r²SCAN single point (28 atoms, 196 k-points, spin-polarised): 4.5 min on 16 vCPUs (AMD EPYC).", "Together these used 2.9 vCPU-hours."]}}